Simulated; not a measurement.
{"material": "amorphous SiO₂/largely crystalline HfO₂ with an oxide layer of 75% Pb and 25% V", "family": "dipole layers between amorphous silica and largely crystalline hafnia", "design": {"dopant": "Pb", "codopant": "V", "share": 25}, "added_cations_1e14_per_cm2": {"Pb": 5.44, "V": 1.81}, "method": "Learned potentials made this structure. NEP89 quenched the two films, and PET-MAD relaxed them, and then, with every mass set to 25 u, melted the middle of the stack at 5000 K, held it at 3200 K for 4.5 ps, cooled it to 1400 K in 9 ps and then to 100 K, and relaxed it. r²SCAN at 500 eV (PAW, Γ point, dipole correction) then relaxed it for up to 12 steps, towards 0.12 eV/Å. Atoms tagged 0 stayed where the potentials put them, and those tagged 2 moved as one body. The undoped stacks' and crystalline oxides' values were calculated beforehand in the DFT code, with the same PAW files. A threshold shift is the vacuum step of a blank, which is the same stack with a layer of HfO₂, less this stack's.", "check_against_measurements": "This method missed its check: for six elements, differences between mean shifts were 0.32 V off, where 0.25 was allowed and predicting no change gives 0.44. That supports a large change's direction, and not its size. The other quantities are unchecked. No measured shift was compared for Pb. No measured shift was compared for V.", "limits": "There is no silicon channel, gate metal or fixed charge, and the layer was put at the interface by hand. The potentials have no explicit long-range electrostatics. PET-MAD's energies favour large dipoles more than r²SCAN's do, so it probably exaggerates differences between layers. The slab's free faces can set its gap. The melt's height is fixed by an assumed volume for each oxide, which the added thickness mostly repeats.", "note": "This is one small glass. Its step scatters from glass to glass by 0.6 to 1.2 V, depending on the layer, so only the mean of many is a prediction. A state's shares are as the DFT code divides it among the atoms, and another division would give other shares.", "zero_of_the_shifts": "The blank only adds HfO₂ to HfO₂, which should shift nothing, yet its vacuum step lies 0.26 ± 0.05 V from that of the stack with no layer, for an unknown cause. So the zero of these shifts is unsure by about that much, and those from the blank were mostly more negative than the measured ones.", "threshold_shift_of_all_cells_V": {"mean": -0.784, "standard_error": 0.07, "cells": 127, "mean_from_the_stack_with_no_layer": -0.523}, "r2SCAN": {"vacuum_step_hafnia_less_silica_eV": -0.888, "slab_gap_eV": 2.462, "highest_filled_state_shares": {"O": 0.82, "Si": 0.02, "Hf": 0.02, "Pb": 0.14, "V": 0.0}, "lowest_empty_state_shares": {"O": 0.28, "Si": 0.0, "Hf": 0.03, "Pb": 0.01, "V": 0.68}, "threshold_shift_V": -1.497, "largest_force_left_eV_per_angstrom": 0.108, "dopants": {"Pb": {"effective_coordination_number": 3.79, "oxygen_bond_angstrom": 2.377, "share_of_its_oxygens_on_Si": 0.48, "share_of_its_oxygens_on_Hf": 0.57}, "V": {"effective_coordination_number": 3.95, "oxygen_bond_angstrom": 1.728, "share_of_its_oxygens_on_Si": 0.0, "share_of_its_oxygens_on_Hf": 0.78}}, "Si_O_Si_bridges": 44, "oxygens_on_one_Si": 8, "O_O_bonds": 0}, "structure_from_the_learned_potentials": {"cell_angstrom": [10.5, 10.5, 30.0], "elements": "O Si Si Si O O O Si O O O Si Si O Si O Si Si Si O Si O O Si O O O Si Si O O O O O Si O O Si O O Si O O O O Si O O Si O O O O Si O Si O O O Si Si O O Si O O O O O O O O Hf O O Hf O O O O Hf O O Hf Hf O Hf O O O Hf O Hf O O O O O Hf O Hf O O O Hf O O Hf O O Hf Hf O O Hf O O O O Hf Hf O O O O Hf O Hf O O Hf O O O Hf O O O Hf O Hf O O Hf O Pb Pb V O O O O O O O Pb O V O O Pb Pb Pb", "tags": "1110001111100100011011100101100111000101100000110010101100000111001000012121221112122112221111122121211122121111212222112211112222121122222211211111111111111111111", "positions_angstrom": [[4.645, 0.831, 13.832], [4.104, 3.943, 11.502], [6.327, 7.454, 9.318], [1.159, 3.825, 6.098], [6.919, 7.622, 6.114], [6.469, 1.469, 6.335], [10.091, 4.184, 10.057], [8.868, 3.626, 10.978], [1.551, 8.663, 13.236], [7.805, 0.557, 11.331], [5.503, 8.674, 10.021], [8.874, 3.632, 6.423], [10.361, 4.846, 8.599], [6.059, 0.025, 15.784], [3.841, 4.795, 5.902], [1.033, 4.197, 7.685], [7.846, 0.888, 7.012], [7.211, 1.291, 9.975], [4.721, 10.091, 9.989], [4.77, 3.497, 5.503], [6.675, 5.395, 11.808], [10.043, 0.952, 10.189], [3.677, 9.223, 15.091], [8.081, 8.376, 6.997], [1.217, 0.791, 8.334], [8.206, 4.85, 11.798], [1.856, 8.238, 7.515], [4.528, 0.116, 15.354], [0.575, 10.422, 9.518], [8.982, 2.022, 6.717], [10.392, 9.069, 8.967], [3.789, 2.411, 11.907], [6.225, 5.985, 13.256], [5.315, 3.971, 15.056], [2.26, 1.358, 7.232], [3.602, 4.779, 7.501], [3.718, 9.927, 8.725], [9.35, 0.977, 11.65], [2.317, 4.683, 5.309], [7.733, 2.832, 10.098], [3.689, 0.974, 12.548], [7.567, 8.204, 8.557], [1.594, 2.268, 6.083], [10.159, 4.002, 5.472], [4.715, 6.122, 5.58], [6.066, 3.047, 6.386], [5.72, 4.123, 11.584], [5.629, 0.943, 9.895], [0.318, 7.854, 7.991], [0.245, 6.421, 8.764], [1.48, 9.887, 10.768], [8.157, 9.908, 6.456], [2.139, 0.68, 12.976], [4.162, 3.597, 8.443], [9.415, 2.546, 12.092], [5.466, 5.518, 14.685], [7.372, 3.883, 5.861], [3.384, 2.216, 8.044], [7.768, 0.681, 8.598], [3.17, 9.232, 7.349], [5.41, 7.195, 6.59], [3.821, 4.038, 9.915], [6.61, 6.469, 10.574], [1.2, 9.96, 12.372], [5.585, 6.609, 8.105], [2.811, 0.039, 6.455], [4.045, 10.284, 11.463], [9.612, 7.793, 6.87], [8.996, 4.578, 7.746], [4.389, 8.449, 6.658], [5.712, 3.369, 7.958], [3.965, 6.222, 14.7], [4.279, 0.03, 24.262], [2.239, 7.352, 19.004], [5.751, 0.032, 22.877], [3.023, 10.498, 20.55], [2.986, 8.788, 24.634], [8.271, 7.03, 22.683], [2.569, 3.118, 18.533], [7.117, 8.834, 20.969], [7.744, 7.094, 16.912], [8.275, 3.531, 22.684], [7.535, 6.317, 18.764], [4.279, 3.531, 24.265], [6.863, 5.284, 23.169], [1.768, 8.848, 21.044], [3.811, 3.19, 16.818], [5.746, 7.032, 22.875], [0.18, 1.781, 24.685], [0.18, 8.782, 24.688], [6.112, 1.881, 19.077], [7.143, 5.294, 21.067], [8.557, 3.415, 20.645], [7.189, 1.701, 21.049], [1.92, 5.322, 21.035], [3.026, 0.032, 22.676], [5.427, 8.78, 24.69], [8.482, 1.035, 16.742], [9.531, 3.531, 24.265], [4.266, 8.852, 20.896], [1.613, 5.286, 23.163], [0.963, 8.285, 16.926], [4.575, 4.912, 17.729], [9.59, 9.947, 18.554], [1.616, 1.783, 23.162], [0.495, 7.034, 22.872], [1.585, 5.629, 16.872], [6.866, 1.781, 23.17], [4.376, 5.309, 20.772], [7.362, 3.548, 19.048], [5.783, 9.041, 19.535], [8.69, 6.683, 20.483], [5.751, 3.532, 22.878], [2.552, 3.394, 15.376], [1.615, 8.784, 23.16], [0.5, 0.033, 22.871], [0.178, 5.283, 24.688], [5.424, 5.282, 24.691], [9.69, 5.026, 20.552], [3.002, 3.7, 20.507], [9.529, 7.032, 24.265], [8.277, 0.025, 22.684], [9.647, 8.624, 20.68], [10.044, 6.972, 18.721], [5.04, 7.146, 19.227], [8.618, 10.472, 20.574], [3.024, 3.534, 22.681], [9.534, 0.029, 24.264], [8.237, 5.284, 24.638], [8.24, 1.784, 24.639], [0.699, 8.675, 19.279], [2.984, 5.287, 24.634], [4.896, 3.146, 19.931], [7.27, 0.142, 19.038], [6.864, 8.782, 23.168], [3.019, 7.041, 22.679], [0.498, 3.534, 22.872], [2.987, 1.784, 24.633], [4.276, 7.033, 24.263], [5.428, 1.781, 24.691], [3.327, 7.019, 20.623], [2.178, 1.83, 21.006], [8.237, 8.781, 24.641], [5.817, 5.117, 19.374], [3.508, 1.002, 16.273], [0.663, 1.836, 18.376], [6.905, 2.083, 15.255], [8.241, 10.028, 17.385], [9.501, 6.255, 16.18], [4.697, 0.333, 19.411], [3.271, 5.004, 12.326], [6.783, 8.686, 17.736], [6.369, 6.343, 15.785], [5.673, 2.322, 17.204], [10.152, 10.479, 12.635], [1.863, 4.944, 14.125], [8.715, 8.841, 16.261], [0.343, 6.691, 17.148], [1.754, 10.412, 18.953], [9.694, 1.735, 20.279], [3.699, 6.983, 17.113], [1.571, 10.107, 15.508], [3.779, 7.876, 13.109]]}, "structure_after_r2SCAN": {"cell_angstrom": [10.5, 10.5, 30.0], "elements": "O Si Si Si O O O Si O O O Si Si O Si O Si Si Si O Si O O Si O O O Si Si O O O O O Si O O Si O O Si O O O O Si O O Si O O O O Si O Si O O O Si Si O O Si O O O O O O O O Hf O O Hf O O O O Hf O O Hf Hf O Hf O O O Hf O Hf O O O O O Hf O Hf O O O Hf O O Hf O O Hf Hf O O Hf O O O O Hf Hf O O O O Hf O Hf O O Hf O O O Hf O O O Hf O Hf O O Hf O Pb Pb V O O O O O O O Pb O V O O Pb Pb Pb", "tags": "1110001111100100011011100101100111000101100000110010101100000111001000012121221112122112221111122121211122121111212222112211112222121122222211211111111111111111111", "positions_angstrom": [[4.727, 1.078, 13.668], [4.123, 4.018, 11.485], [6.33, 7.451, 9.312], [1.159, 3.825, 6.098], [6.919, 7.622, 6.114], [6.469, 1.469, 6.335], [10.128, 4.138, 10.037], [8.905, 3.584, 10.96], [1.684, 8.693, 13.239], [7.819, 0.528, 11.327], [5.504, 8.668, 10.024], [8.874, 3.632, 6.423], [10.361, 4.846, 8.599], [6.435, 0.176, 15.361], [3.841, 4.795, 5.902], [1.033, 4.197, 7.685], [7.846, 0.888, 7.012], [7.222, 1.275, 9.982], [4.727, 10.092, 9.982], [4.77, 3.497, 5.503], [6.739, 5.382, 11.767], [10.043, 0.933, 10.185], [3.999, 9.387, 14.914], [8.081, 8.376, 6.997], [1.217, 0.791, 8.334], [8.26, 4.83, 11.745], [1.856, 8.238, 7.515], [4.867, 0.283, 15.128], [0.586, 10.416, 9.522], [8.982, 2.022, 6.717], [10.392, 9.069, 8.967], [3.654, 2.491, 11.763], [6.412, 6.054, 13.2], [5.667, 4.095, 15.076], [2.26, 1.358, 7.232], [3.602, 4.779, 7.501], [3.718, 9.927, 8.725], [9.367, 0.936, 11.652], [2.317, 4.683, 5.309], [7.745, 2.814, 10.096], [3.686, 1.071, 12.461], [7.567, 8.204, 8.557], [1.594, 2.268, 6.083], [10.159, 4.002, 5.472], [4.715, 6.122, 5.58], [6.066, 3.047, 6.386], [5.747, 4.122, 11.622], [5.639, 0.94, 9.885], [0.318, 7.854, 7.991], [0.245, 6.421, 8.764], [1.497, 9.891, 10.767], [8.157, 9.908, 6.456], [2.162, 0.724, 12.956], [4.162, 3.597, 8.443], [9.433, 2.508, 12.084], [5.779, 5.642, 14.679], [7.372, 3.883, 5.861], [3.384, 2.216, 8.044], [7.768, 0.681, 8.598], [3.17, 9.232, 7.349], [5.41, 7.195, 6.59], [3.883, 4.151, 9.891], [6.638, 6.445, 10.533], [1.251, 9.963, 12.383], [5.585, 6.609, 8.105], [2.811, 0.039, 6.455], [4.04, 10.319, 11.441], [9.612, 7.793, 6.87], [8.996, 4.578, 7.746], [4.389, 8.449, 6.658], [5.712, 3.369, 7.958], [4.275, 6.32, 14.729], [4.973, 0.166, 24.214], [2.868, 7.483, 18.967], [6.445, 0.167, 22.829], [3.672, 10.64, 20.505], [3.68, 8.924, 24.586], [8.965, 7.165, 22.635], [3.177, 3.225, 18.526], [7.782, 8.94, 20.912], [8.19, 7.25, 16.787], [8.968, 3.666, 22.636], [8.128, 6.504, 18.653], [4.973, 3.666, 24.217], [7.557, 5.419, 23.121], [2.431, 8.982, 20.995], [4.365, 3.301, 16.768], [6.44, 7.168, 22.827], [0.874, 1.916, 24.637], [0.873, 8.918, 24.64], [6.758, 2.017, 19.027], [7.783, 5.441, 20.993], [9.194, 3.584, 20.578], [7.848, 1.852, 20.993], [2.584, 5.455, 20.985], [3.72, 0.167, 22.629], [6.121, 8.915, 24.642], [8.941, 1.104, 16.638], [10.225, 3.666, 24.218], [4.921, 8.988, 20.855], [2.306, 5.421, 23.115], [1.512, 8.432, 16.9], [5.112, 5.046, 17.712], [10.239, 10.108, 18.471], [2.31, 1.918, 23.114], [1.189, 7.17, 22.824], [2.068, 5.783, 16.844], [7.56, 1.916, 23.122], [5.032, 5.445, 20.728], [7.996, 3.693, 18.968], [6.42, 9.176, 19.505], [9.302, 6.856, 20.42], [6.445, 3.668, 22.83], [2.94, 3.463, 15.469], [2.309, 8.919, 23.113], [1.194, 0.168, 22.824], [0.871, 5.418, 24.64], [6.118, 5.418, 24.643], [10.309, 5.2, 20.502], [3.664, 3.83, 20.472], [10.223, 7.167, 24.217], [8.971, 0.16, 22.637], [10.301, 8.796, 20.628], [10.672, 7.108, 18.716], [5.667, 7.292, 19.173], [9.286, 10.638, 20.529], [3.718, 3.669, 22.633], [10.228, 0.164, 24.216], [8.931, 5.419, 24.591], [8.934, 1.919, 24.592], [1.351, 8.815, 19.236], [3.678, 5.423, 24.586], [5.546, 3.287, 19.867], [7.92, 0.261, 19.006], [7.558, 8.917, 23.12], [3.713, 7.176, 22.631], [1.192, 3.669, 22.825], [3.681, 1.92, 24.586], [4.97, 7.169, 24.215], [6.121, 1.916, 24.643], [3.98, 7.151, 20.574], [2.844, 1.959, 20.979], [8.931, 8.916, 24.593], [6.436, 5.259, 19.3], [3.991, 1.118, 16.225], [1.308, 1.98, 18.266], [7.381, 2.182, 15.184], [8.858, 10.127, 17.358], [9.96, 6.377, 16.18], [5.353, 0.481, 19.4], [3.369, 5.111, 12.34], [7.322, 8.903, 17.61], [6.766, 6.478, 15.702], [6.23, 2.386, 17.155], [10.185, 10.446, 12.63], [2.136, 5.018, 14.308], [9.284, 8.939, 16.203], [0.833, 6.851, 17.101], [2.392, 10.555, 18.912], [10.335, 1.903, 20.196], [4.239, 7.159, 17.081], [1.968, 10.279, 15.519], [3.896, 7.886, 13.017]]}, "run_times": ["melt and quench of 2 cells with the learned potential PET-MAD, 64 runs (163 atoms): 3,244 to 5,828 s each on 4 vCPUs (AMD EPYC, Intel Xeon).", "r²SCAN relaxation, 127 runs (163 atoms): 108 to 819 s each on 16 vCPUs (AMD EPYC, Intel Xeon).", "HSE06 single point, 4 runs (163 atoms): 756 to 891 s each on 16 vCPUs (AMD EPYC)."]}